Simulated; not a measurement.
{"formula": "CeGaTe2", "space_group": "P2_1/m", "property": "refractive index and optical absorption", "method": {"name": "r²SCAN+rVV10 by independent particles, moved to HSE06's gap, without excitons, local fields, phonons or spin–orbit coupling", "program": "dft", "known_error": "We have no test on magnets, and in our tests on 54 other crystals with direct gaps over 1.2 eV, it missed the refractive index measured below the gap by 3% on average."}, "notes": ["Spin–orbit coupling, which is left out, splits a partly filled f shell, and may change the gap and this spectrum markedly.", "The onsets share the error of HSE06's gap. We have no test on such magnets, and in our tests on 44 magnetic insulators of 3d metals HSE06 missed the measured gap by 0.7 eV on average.", "The remaining notes are on the crystal's structure and ground state.", "r²SCAN leaves the 4f electron of trivalent Ce at the Fermi level, which can make an insulator a metal. A partly filled 4f shell has several states in r²SCAN, and a calculation can end in one that is up to 0.1 eV per atom above the lowest.", "Beside the open 4f shell of trivalent Ce, Eu or Yb, the gap in r²SCAN+rVV10 usually opens at the 4f levels, and was 4 to 8 times too narrow in our tests on five oxides.", "r²SCAN+rVV10 can choose the wrong magnetic order, or give one to a crystal that really has none."], "caution": "Some of these results are doubtful; see the notes after them.", "structure": {"cell": {"a": 6.243, "b": 4.455, "c": 8.8, "beta": 110.48}, "sites": [["Ce", "2e", 0.1361, 0.25, 0.2922], ["Ga", "2e", 0.2631, 0.25, 0.8128], ["Te", "2e", 0.7049, 0.25, 0.4216], ["Te", "2e", 0.7249, 0.25, 0.9298]], "relaxed_in": "r²SCAN+rVV10", "starting_structure": "a calculated one from the Alexandria database"}, "values": {"refractive_index_at_long_wavelengths": 3.5, "electronic_permittivity": 12.3, "refractive_index_at_589_nm": 4.54, "refractive_index_at_589_nm_by_polarisation": {"at 21° from c": 4.12, "at 41° from a": 4.25, "along b": 5.26}, "birefringence_at_long_wavelengths": 0.227, "birefringence_at_589_nm": 1.144, "abbe_number": null, "onset_of_direct_absorption_at_1_per_μm_eV": 1.61, "onset_above_band_gap_eV": 0.07, "onset_of_direct_absorption_at_10_per_μm_eV": 2.11, "direct_absorption_at_589_nm_per_μm": 9.5, "efficiency_of_an_ideal_solar_cell_0.5_μm_thick_by_direct_absorption_percent": 27.5}, "ground_state": {"method": "r²SCAN+rVV10", "program": "dft", "energy_above_hull_meV_per_atom": 26, "magnetic_order": "antiferromagnetic"}, "notes_on_the_results": {"notes": ["Every transition is moved up by 0.81 eV, which makes the least direct gap 1.58 eV, as in HSE06. The band gap in HSE06 is 1.53 eV, and without phonons nothing is absorbed between the two.", "The transition across r²SCAN+rVV10's least direct gap is weak: its Kane energy 2|p|²/m is 0.06 eV, as a mean over polarisations. That is summed over the 2 transitions within about 0.03 eV of the lowest. The first transition at that point whose mean Kane energy is 1 eV or more lies 0.44 eV higher.", "The polarisations' onsets lie close together: their spread, from where one reaches 1 per μm to where all do, is 0.08 eV.", "Up to 9 eV, the mean ε₂, smoothed by 0.1 eV, has a peak of 18 at 3.9 eV.", "Light of 589 nm lies above the direct gap, so the index there is the real part of a complex one, which we haven't tested and which can change fast with the wavelength. The mean index rises by 0.4051 from 656 to 486 nm, for an Abbe number of 8.8, which doesn't count, since the crystal absorbs at or near those wavelengths.", "The mean indices, the absorption, its onsets and the efficiency are from n and k averaged over the three principal polarisations, whose permittivities are the eigenvalues of the complex tensor. The electronic permittivity is the mean of those eigenvalues in the static limit, and so needn't be the mean index squared. At 589 nm the three polarisations have indices of 4.12, 4.25 and 5.26, and coefficients 4πk/λ of 1.4, 2.3 and 25 per μm. Where the polarisations differ much, a real film or powder can be far from their mean, depending on its grains' size and orientation.", "Sunlight (AM1.5G) offers 27.8 mA/cm² above the band gap of 1.53 eV, of which a film 500 nm thick on a mirror, with no reflection at its front, absorbs 24.3. With only the radiative loss of a perfect absorber with that gap, a film's efficiency would be 27.5%. That is as uncertain as the absorption near the edge.", "The shift exceeds the gap that it corrects, so the strength of the absorption near the edge is uncertain. Where that absorption is strong, the index is uncertain too, even at long wavelengths. In a magnet one shift for all transitions is crude, and those within an ion's own shell, which colour many such crystals, are missing. Its magnetic order, with its orbitals, has less symmetry than the given structure, and so adds to any difference between polarisations. Domains, or warmth, would average that part out. If p, d or f levels of Te form a band edge, spin–orbit coupling mixes them, which can brighten a weak or forbidden transition, though not one that parity forbids. r²SCAN+rVV10 misplaces the f levels of Ce, so the transitions from or to them are unreliable.", "The remaining notes are on the crystal's structure and ground state.", "In its magnetic order, a distortion shifts atoms by up to 0.02 Å, which is averaged out in the structure that is given."]}, "run_times": {"this_property": ["HSE06 single point with band energies, with its SCF unconverged (16 atoms, 3×3×3 k-mesh, bands at 9 k-points, spin-polarised): 2.3 min on 32 vCPUs (Intel Xeon).", "HSE06 single point with band energies (16 atoms, 3×3×3 k-mesh, bands at 9 k-points, spin-polarised): 67 min on 32 vCPUs (Intel Xeon).", "r²SCAN+rVV10 single point with independent-particle optics, with its SCF unconverged (16 atoms, 100 k-points, 130 empty bands, spin-polarised): 6.8 min on 16 vCPUs (Intel Xeon).", "r²SCAN+rVV10 single point with independent-particle optics (16 atoms, 100 k-points, 130 empty bands, k·p interpolation between the k-points, spin-polarised): 43 min on 32 vCPUs (Intel Xeon).", "r²SCAN+rVV10 single point with independent-particle optics (16 atoms, 100 k-points, 1 k-point for the optics, 74 empty bands, spin-polarised): 12 min on 16 vCPUs (Intel Xeon).", "Together these used 65 vCPU-hours."]}}